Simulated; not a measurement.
{"material": "amorphous SiO₂/largely crystalline HfO₂ with an oxide layer of 75% Zr and 25% La", "family": "dipole layers between amorphous silica and largely crystalline hafnia", "design": {"dopant": "La", "codopant": "Zr", "share": 75}, "added_cations_1e14_per_cm2": {"La": 1.81, "Zr": 5.44}, "method": "Learned potentials made this structure. NEP89 quenched the two films, and PET-MAD relaxed them, and then, with every mass set to 25 u, melted the middle of the stack at 5000 K, held it at 3200 K for 4.5 ps, cooled it to 1400 K in 9 ps and then to 100 K, and relaxed it. r²SCAN at 500 eV (PAW, Γ point, dipole correction) then relaxed it for up to 12 steps, towards 0.12 eV/Å. Atoms tagged 0 stayed where the potentials put them, and those tagged 2 moved as one body. The undoped stacks' and crystalline oxides' values were calculated beforehand in the DFT code, with the same PAW files. A threshold shift is the vacuum step of a blank, which is the same stack with a layer of HfO₂, less this stack's.", "check_against_measurements": "This method missed its check: for six elements, differences between mean shifts were 0.32 V off, where 0.25 was allowed and predicting no change gives 0.44. That supports a large change's direction, and not its size. The other quantities are unchecked. No measured shift was compared for Zr.", "limits": "There is no silicon channel, gate metal or fixed charge, and the layer was put at the interface by hand. The potentials have no explicit long-range electrostatics. PET-MAD's energies favour large dipoles more than r²SCAN's do, so it probably exaggerates differences between layers. The slab's free faces can set its gap. The melt's height is fixed by an assumed volume for each oxide, which the added thickness mostly repeats.", "note": "This is one small glass. Its step scatters from glass to glass by 0.6 to 1.2 V, depending on the layer, so only the mean of many is a prediction. A state's shares are as the DFT code divides it among the atoms, and another division would give other shares.", "zero_of_the_shifts": "The blank only adds HfO₂ to HfO₂, which should shift nothing, yet its vacuum step lies 0.26 ± 0.05 V from that of the stack with no layer, for an unknown cause. So the zero of these shifts is unsure by about that much, and those from the blank were mostly more negative than the measured ones. This layer's mean shift is negative from the blank and positive from the stack with no layer, so the calculation doesn't show which way it moves a threshold.", "threshold_shift_of_all_cells_V": {"mean": -0.254, "standard_error": 0.067, "cells": 128, "mean_from_the_stack_with_no_layer": 0.01}, "r2SCAN": {"vacuum_step_hafnia_less_silica_eV": -1.365, "slab_gap_eV": 4.367, "highest_filled_state_shares": {"Si": 0.0, "O": 0.95, "Hf": 0.05, "Zr": 0.0, "La": 0.0}, "lowest_empty_state_shares": {"Si": 0.01, "O": 0.36, "Hf": 0.1, "Zr": 0.46, "La": 0.07}, "threshold_shift_V": -0.114, "largest_force_left_eV_per_angstrom": 0.048, "dopants": {"La": {"effective_coordination_number": 4.2, "oxygen_bond_angstrom": 2.355, "share_of_its_oxygens_on_Si": 0.5, "share_of_its_oxygens_on_Hf": 0.6}, "Zr": {"effective_coordination_number": 5.29, "oxygen_bond_angstrom": 2.072, "share_of_its_oxygens_on_Si": 0.28, "share_of_its_oxygens_on_Hf": 0.56}}, "Si_O_Si_bridges": 43, "oxygens_on_one_Si": 10, "O_O_bonds": 0}, "structure_from_the_learned_potentials": {"cell_angstrom": [10.5, 10.5, 29.0], "elements": "Si O Si O O O O O O Si O O Si O O O Si O O O Si O O O Si O O O O O Si O Si Si Si Si Si Si O O O O O Si Si O O O Si O O Si O Si Si O O Si O Si O O O O Si O O O O O Si O O Hf O O O O O O O O Hf Hf O Hf O O Hf O O O O O O O O O Hf Hf Hf Hf Hf Hf Hf O Hf O O O O O Hf Hf Hf Hf O O O Hf O O O Hf O O O Hf O O O O O Hf Hf O O O O Hf O Hf O O Zr O Zr Zr O O Zr La O O O O O O O O O Zr O La O O Zr", "tags": "00101001100001000111111100000101000011100011011011010110011001000110111021122122111211212121211222121211122111121121221122221122221212211212122111111111111111111111111", "positions_angstrom": [[4.132, 8.754, 5.763], [2.688, 8.373, 5.062], [8.387, 7.319, 11.385], [7.721, 10.191, 6.125], [1.874, 4.524, 15.002], [3.812, 10.216, 6.371], [1.936, 1.716, 5.882], [2.373, 0.785, 10.646], [3.738, 9.354, 12.172], [5.612, 3.394, 6.475], [0.353, 2.418, 7.972], [10.269, 0.332, 6.478], [8.254, 7.881, 8.299], [9.16, 2.99, 10.097], [8.756, 3.938, 7.734], [3.432, 5.638, 8.182], [9.342, 2.672, 8.565], [5.424, 5.148, 10.194], [4.893, 7.079, 11.805], [3.831, 2.994, 9.957], [3.582, 7.94, 11.425], [6.331, 2.797, 10.571], [7.791, 0.765, 10.888], [1.47, 6.15, 9.891], [0.407, 1.832, 6.433], [3.043, 1.366, 8.151], [9.001, 9.326, 8.282], [4.945, 4.82, 6.052], [0.233, 7.231, 5.383], [9.991, 6.976, 11.449], [9.237, 6.753, 5.822], [3.339, 7.908, 9.797], [8.638, 3.799, 6.107], [2.546, 6.866, 8.807], [3.883, 5.871, 6.627], [1.753, 7.31, 5.909], [0.969, 6.34, 11.447], [6.212, 1.24, 10.995], [4.63, 4.462, 15.708], [9.83, 2.774, 5.606], [2.514, 5.866, 5.731], [5.71, 3.415, 8.08], [8.458, 2.657, 12.544], [5.83, 5.742, 11.67], [7.04, 8.724, 5.905], [5.767, 0.97, 12.53], [0.879, 9.953, 12.824], [8.46, 1.379, 8.087], [5.304, 3.642, 9.647], [10.452, 1.325, 11.421], [4.424, 7.41, 6.651], [0.5, 4.828, 14.186], [5.634, 8.903, 5.101], [8.761, 2.571, 14.125], [8.957, 1.874, 11.247], [9.16, 6.843, 7.444], [8.917, 5.226, 5.394], [3.536, 1.408, 9.693], [8.014, 7.522, 9.814], [3.354, 1.25, 6.583], [6.888, 8.104, 7.427], [0.865, 5.152, 12.598], [7.098, 3.296, 5.81], [4.581, 2.198, 6.071], [8.854, 0.055, 7.237], [5.532, 4.771, 12.911], [4.989, 0.661, 10.025], [1.863, 7.658, 7.528], [10.013, 3.574, 14.388], [7.399, 2.995, 14.839], [1.357, 0.724, 11.937], [8.114, 7.74, 5.159], [9.191, 1.522, 23.884], [0.771, 0.411, 14.759], [8.082, 5.033, 20.208], [6.382, 1.52, 23.934], [9.192, 5.024, 23.882], [8.12, 8.487, 20.2], [1.452, 3.271, 22.123], [3.948, 8.52, 23.885], [2.958, 6.59, 18.522], [0.454, 3.361, 18.302], [1.683, 8.365, 18.51], [10.486, 10.269, 23.511], [5.683, 3.188, 18.265], [4.229, 3.252, 19.778], [3.942, 1.527, 23.88], [1.497, 1.63, 16.287], [7.82, 1.521, 22.411], [5.686, 10.293, 17.864], [3.984, 6.77, 21.925], [2.186, 7.279, 12.106], [9.198, 8.522, 23.885], [8.09, 1.537, 20.331], [0.118, 5.068, 20.129], [3.94, 5.024, 23.886], [6.381, 5.02, 23.936], [3.977, 3.278, 21.925], [6.935, 1.534, 18.678], [5.236, 6.771, 23.511], [7.016, 8.563, 18.398], [2.571, 5.022, 22.409], [9.516, 3.264, 19.823], [9.534, 6.789, 19.826], [4.441, 6.859, 19.792], [6.702, 3.271, 22.122], [10.489, 6.771, 23.507], [0.178, 8.442, 20.049], [5.448, 8.686, 19.877], [0.092, 1.503, 19.961], [3.197, 0.312, 18.152], [9.228, 3.27, 21.928], [1.584, 5.024, 18.736], [1.502, 1.539, 18.427], [7.819, 5.021, 22.411], [4.272, 10.346, 19.815], [9.231, 10.27, 21.927], [1.133, 5.022, 23.932], [5.833, 6.81, 18.276], [9.604, 10.211, 19.818], [1.132, 1.52, 23.938], [6.389, 8.522, 23.937], [6.706, 10.27, 22.119], [5.232, 3.271, 23.509], [5.304, 5.013, 20.007], [8.353, 6.829, 18.206], [6.707, 6.772, 22.124], [5.239, 10.269, 23.509], [1.456, 10.272, 22.123], [3.982, 10.268, 21.928], [0.483, 6.72, 18.132], [9.232, 6.772, 21.925], [0.629, 10.172, 18.306], [2.575, 8.522, 22.411], [2.568, 1.522, 22.412], [2.81, 1.626, 20.212], [2.769, 4.758, 20.31], [1.458, 6.773, 22.117], [2.671, 9.971, 14.787], [10.482, 3.27, 23.511], [8.202, 10.368, 18.378], [7.824, 8.521, 22.412], [1.139, 8.52, 23.934], [2.897, 8.65, 20.145], [3.139, 3.212, 15.939], [7.669, 8.486, 16.36], [4.071, 10.133, 16.401], [4.068, 0.37, 13.458], [7.322, 6.516, 14.52], [10.342, 6.168, 14.901], [8.545, 6.681, 16.034], [7.574, 9.58, 14.222], [5.425, 1.478, 20.066], [0.12, 9.151, 15.334], [4.12, 1.547, 15.369], [8.084, 8.545, 12.367], [2.859, 8.532, 16.81], [9.27, 1.061, 14.497], [8.18, 3.132, 18.343], [7.42, 6.062, 11.731], [5.283, 9.752, 14.755], [6.849, 4.935, 18.529], [2.96, 3.39, 18.013], [1.77, 7.823, 14.706], [2.176, 1.517, 13.152], [7.445, 5.094, 16.574], [6.334, 4.714, 14.761]]}, "structure_after_r2SCAN": {"cell_angstrom": [10.5, 10.5, 29.0], "elements": "Si O Si O O O O O O Si O O Si O O O Si O O O Si O O O Si O O O O O Si O Si Si Si Si Si Si O O O O O Si Si O O O Si O O Si O Si Si O O Si O Si O O O O Si O O O O O Si O O Hf O O O O O O O O Hf Hf O Hf O O Hf O O O O O O O O O Hf Hf Hf Hf Hf Hf Hf O Hf O O O O O Hf Hf Hf Hf O O O Hf O O O Hf O O O Hf O O O O O Hf Hf O O O O Hf O Hf O O Zr O Zr Zr O O Zr La O O O O O O O O O Zr O La O O Zr", "tags": "00101001100001000111111100000101000011100011011011010110011001000110111021122122111211212121211222121211122111121121221122221122221212211212122111111111111111111111111", "positions_angstrom": [[4.132, 8.754, 5.763], [2.688, 8.373, 5.062], [8.436, 7.246, 11.359], [7.721, 10.191, 6.125], [1.992, 4.357, 14.844], [3.812, 10.216, 6.371], [1.936, 1.716, 5.882], [2.509, 0.646, 10.64], [3.778, 9.234, 12.168], [5.612, 3.394, 6.475], [0.353, 2.418, 7.972], [10.269, 0.332, 6.478], [8.254, 7.881, 8.299], [9.253, 2.912, 10.12], [8.756, 3.938, 7.734], [3.432, 5.638, 8.182], [9.342, 2.672, 8.565], [5.459, 5.086, 10.179], [4.925, 6.971, 11.812], [3.902, 2.904, 10.012], [3.631, 7.838, 11.404], [6.438, 2.725, 10.486], [7.859, 0.643, 10.743], [1.466, 6.112, 9.827], [0.407, 1.832, 6.433], [3.043, 1.366, 8.151], [9.001, 9.326, 8.282], [4.945, 4.82, 6.052], [0.233, 7.231, 5.383], [10.032, 6.884, 11.436], [9.237, 6.753, 5.822], [3.374, 7.873, 9.788], [8.638, 3.799, 6.107], [2.546, 6.866, 8.807], [3.883, 5.871, 6.627], [1.753, 7.31, 5.909], [0.997, 6.232, 11.384], [6.3, 1.156, 10.85], [4.765, 4.386, 15.647], [9.83, 2.774, 5.606], [2.514, 5.866, 5.731], [5.71, 3.415, 8.08], [8.593, 2.389, 12.512], [5.885, 5.653, 11.649], [7.04, 8.724, 5.905], [5.822, 0.903, 12.372], [1.005, 9.771, 12.793], [8.46, 1.379, 8.087], [5.35, 3.582, 9.647], [10.52, 1.045, 11.268], [4.424, 7.41, 6.651], [0.617, 4.715, 14.064], [5.634, 8.903, 5.101], [8.877, 2.444, 14.09], [9.056, 1.688, 11.161], [9.16, 6.843, 7.444], [8.917, 5.226, 5.394], [3.61, 1.335, 9.663], [8.038, 7.491, 9.806], [3.354, 1.25, 6.583], [6.888, 8.104, 7.427], [0.927, 4.99, 12.462], [7.098, 3.296, 5.81], [4.581, 2.198, 6.071], [8.854, 0.055, 7.237], [5.609, 4.635, 12.855], [5.086, 0.592, 9.866], [1.863, 7.658, 7.528], [10.042, 3.544, 14.318], [7.472, 2.792, 14.76], [1.432, 0.544, 11.879], [8.114, 7.74, 5.159], [9.479, 1.379, 23.716], [0.926, 0.334, 14.73], [8.359, 4.894, 20.04], [6.67, 1.377, 23.766], [9.48, 4.882, 23.714], [8.392, 8.344, 20.033], [1.74, 3.128, 21.954], [4.235, 8.378, 23.717], [3.208, 6.454, 18.375], [0.703, 3.226, 18.17], [1.931, 8.212, 18.362], [10.774, 10.126, 23.343], [5.934, 3.032, 18.103], [4.5, 3.104, 19.614], [4.23, 1.384, 23.712], [1.7, 1.54, 16.195], [8.107, 1.379, 22.243], [5.918, 10.13, 17.723], [4.271, 6.627, 21.757], [2.235, 7.144, 12.047], [9.486, 8.38, 23.716], [8.361, 1.386, 20.157], [0.39, 4.936, 19.992], [4.227, 4.882, 23.718], [6.669, 4.877, 23.767], [4.265, 3.135, 21.757], [7.194, 1.383, 18.519], [5.524, 6.628, 23.343], [7.253, 8.412, 18.254], [2.858, 4.88, 22.241], [9.774, 3.13, 19.66], [9.79, 6.645, 19.649], [4.701, 6.699, 19.629], [6.99, 3.129, 21.953], [10.777, 6.628, 23.338], [0.439, 8.295, 19.886], [5.716, 8.529, 19.738], [0.349, 1.363, 19.825], [3.446, 0.187, 18.004], [9.516, 3.127, 21.759], [1.838, 4.888, 18.601], [1.761, 1.41, 18.328], [8.107, 4.879, 22.242], [4.546, 10.189, 19.651], [9.519, 10.127, 21.759], [1.42, 4.879, 23.764], [6.078, 6.656, 18.119], [9.864, 10.068, 19.643], [1.42, 1.377, 23.77], [6.676, 8.38, 23.768], [6.993, 10.128, 21.951], [5.519, 3.129, 23.341], [5.582, 4.857, 19.847], [8.597, 6.693, 18.027], [6.995, 6.63, 21.956], [5.527, 10.127, 23.341], [1.743, 10.129, 21.954], [4.27, 10.125, 21.76], [0.739, 6.571, 17.983], [9.52, 6.63, 21.756], [0.897, 10.04, 18.165], [2.862, 8.38, 22.243], [2.856, 1.379, 22.244], [3.08, 1.485, 20.064], [3.059, 4.63, 20.148], [1.746, 6.63, 21.949], [2.822, 9.92, 14.733], [10.77, 3.127, 23.343], [8.459, 10.218, 18.199], [8.111, 8.379, 22.244], [1.426, 8.377, 23.766], [3.163, 8.516, 19.979], [3.294, 3.094, 15.798], [7.814, 8.334, 16.204], [4.264, 9.984, 16.271], [4.182, 0.32, 13.364], [7.462, 6.334, 14.393], [10.522, 6.091, 14.755], [8.712, 6.537, 15.865], [7.737, 9.534, 14.18], [5.694, 1.323, 19.908], [0.274, 9.071, 15.303], [4.294, 1.47, 15.198], [8.167, 8.489, 12.32], [3.1, 8.376, 16.651], [9.445, 0.98, 14.53], [8.434, 2.986, 18.185], [7.468, 5.987, 11.687], [5.441, 9.694, 14.6], [7.102, 4.774, 18.378], [3.202, 3.241, 17.879], [1.885, 7.788, 14.52], [2.175, 1.407, 13.099], [7.668, 4.917, 16.422], [6.465, 4.559, 14.685]]}, "run_times": ["melt and quench of 2 cells with the learned potential PET-MAD, 64 runs (167 atoms): 2,457 to 5,868 s each on 4 vCPUs (AMD EPYC, Intel Xeon).", "r²SCAN relaxation, 128 runs (167 atoms): 83 to 925 s each on 16 vCPUs (AMD EPYC, Intel Xeon).", "HSE06 single point, 4 runs (167 atoms): 431 to 597 s each on 16 vCPUs (AMD EPYC)."]}